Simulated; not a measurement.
{"step": "NBN* → BN* + N*", "face": "Mo(321)", "about": "Part of a survey of atoms and small clusters of C, B, Si and P, some with N or O, which a precursor or co-reactant might leave in the thermal atomic layer deposition of Mo on itself. The slab was cut from the crystal at rev-vdW-DF2's lattice (a = 3.149 Å), and is 8.2 Å thick, with its lowest 45% of atoms held. It has narrow (110) terraces, between close-packed steps. In rev-vdW-DF2's tests of this slab with Cl, CO and an adatom, a finer k-mesh than the energies' moved an energy of adsorption by up to 0.02 eV (0.9%), a wider cell (where the site was the same) by 0.010 eV (0.5%), and more held layers by 0.007 eV (0.4%), where the percentages are of those energies' mean size.", "method": "Plane-wave PAW DFT in our DFT code. rev-vdW-DF2 made the structures and vibrations, from starts that learned potentials proposed, and r²SCAN+rVV10, optB88-vdW and RPBE are single points on those structures. optB88-vdW is close kin to rev-vdW-DF2, so their agreement shows little, and RPBE has no dispersion, so it binds large fragments too weakly. A star marks what is adsorbed. Each fragment is alone in its cell on a clean face, where a film that grows is crowded and rough. Energies are electronic, with no zero-point energy unless they say so. The slab is Mo66, with its lowest 30 atoms held, in a cell of 1.11 nm² by 22.5 Å, with a dipole correction. Its k-mesh is 2×2 shifted for structures and 3×3 for energies, which are extrapolated from a Gaussian smearing of 0.2 eV. Each energy had a search for lower electronic states. rev-vdW-DF2's also tested for a magnet, and the other methods have spin only where it found one. Wavenumbers are with the slab held still, so by the reduced mass the stretch of a bond to one of its atoms is too low, by up to about half where that atom is much the lighter. Reactants and products are each at their lowest found, and apart, from runs that aren't among those timed here. Atoms count as bonded within 1.22 times the sum of their covalent radii plus 0.1 Å, and hollows of different stacking aren't told apart.", "search": "The learned potential PET-MAD began 18 scans and 40 guesses with the bonds half made, and refined the lowest, which it also tried at 24 other places. Another learned potential climbed from 32 copies of the lowest tops. DFT tried 3 of the lowest paths, and a lower one may exist. Moves between sites and conformers are taken to be faster than the step. One calculator jumped between all these structures, which is the likely cause of any warning on its trajectory's energy.", "known_errors": ["Against 15 barriers of small molecules on Ru, Rh, Ir and NiAl, derived from measurements (three are those of functionals that match molecular beams, one of them RPBE), the mean absolute error was 0.41 eV (46% of the mean size) in rev-vdW-DF2, 0.50 (55%) in r²SCAN+rVV10, 0.35 (39%) in optB88-vdW and 0.16 (18%) in RPBE. On average rev-vdW-DF2 put the 7 from the gas 0.56 eV (77%) too low, the 5 splittings on the surface 0.29 eV (31%) too low and the 3 recombinations 0.28 eV (22%) too high. In rev-vdW-DF2, 29 differences between them of over 0.2 eV (0.87 on average) were 58% off, and 86% had the right sign. So rev-vdW-DF2 missed our pass mark (0.2 eV and 25%, with differences under 50% off and 85% right in sign). RPBE met it. Trends between faces are barely tested. No measured case had a halogen, a precursor or a large ligand, or was on Mo or a silicide.", "No measured case had B, Si, P, a bare cluster or a C–C scission, and the error in an energy of formation grows with each atom.", "A random 162 steps were searched again on PET-MAD alone, about three times as hard and from another seed. In rev-vdW-DF2 its top was over 0.1 eV lower (about 14% of a typical barrier) in 24, and that much higher in 11. Only 10 of the lower ones were converged saddles that lead to the products, and those were at most 0.5 eV lower.", "As a test of the program alone, VASP made r²SCAN+rVV10 single points on the same structures for 1099 steps of smaller fragments without spin. Its barriers differed from our DFT code's by a mean 0.004 eV (0.6% of their mean size), and by at most 0.03."], "outcome": "The top is a saddle that was converged on DFT's forces, with a negative curvature along its mode. DFT relaxations from its two sides gave the structures before and after it. Those could stop at 0.05 eV/Å, so either may be a shelf and no true minimum.", "top_above_the_reactants_eV": {"rev-vdW-DF2": 0.92, "r²SCAN+rVV10": 0.96, "optB88-vdW": 0.98, "RPBE": 0.93, "range": "0.06 eV, 6% of their mean size (0.06 eV without RPBE)"}, "reaction_energy_eV": {"rev-vdW-DF2": -0.12, "r²SCAN+rVV10": -0.2, "optB88-vdW": -0.06, "RPBE": -0.1, "range": "0.14 eV, 117% of their mean size (0.14 eV without RPBE)", "signs": "agree"}, "rates": {"about": "By transition-state theory, at kT/h over the highest in free energy of the top and the two sides, with no tunnelling, diffusion or count of equivalent paths. Where two fragments meet, a constant is per site, and is to be multiplied by both coverages. The adsorbate's atoms vibrate harmonically on a rigid slab, with imaginary modes and those under 50 cm⁻¹ raised to that, which understates the entropy of what is loosely bound.", "°C": [200, 300, 400], "forward": {"rev-vdW-DF2_zero_point_change_to_the_top_eV": -0.04, "rev-vdW-DF2_prefactor_over_the_top_at_300_°C_per_s": "4.6e+12", "log10_rate_constant_per_s": {"rev-vdW-DF2": [3.3, 4.9, 6.1], "r²SCAN+rVV10": [2.8, 4.5, 5.8], "optB88-vdW": [2.6, 4.4, 5.6], "RPBE": [3.2, 4.8, 6.0], "range": [0.7, 0.5, 0.5], "range_without_RPBE": [0.7, 0.5, 0.5]}}, "backward": {"rev-vdW-DF2_zero_point_change_to_the_top_eV": -0.01, "rev-vdW-DF2_prefactor_over_the_top_at_300_°C_per_s": "5.0e+12", "log10_rate_constant_per_s": {"rev-vdW-DF2": [1.7, 3.6, 5.0], "r²SCAN+rVV10": [0.4, 2.5, 4.1], "optB88-vdW": [1.7, 3.6, 5.0], "RPBE": [1.9, 3.8, 5.1], "range": [1.5, 1.3, 1.0], "range_without_RPBE": [1.3, 1.1, 0.9]}}}, "in_rev-vdW-DF2": {"apart": {"NBN*": "N to 2 Mo; B to 3 Mo; N to 3 Mo", "BN*": "B to 4 Mo; N to 3 Mo", "N*": "N to 3 Mo"}, "along_the_path": {"before": {"eV_against_the_top_on_the_structures_mesh": -0.92, "parting_N1–B2_Å": 1.39, "bonded": "N to 2 Mo; B to 3 Mo; N to 3 Mo"}, "top": {"eV_against_the_top_on_the_structures_mesh": 0.0, "parting_N1–B2_Å": 2.19, "bonded": "N to 2 Mo; B to 4 Mo; N to 3 Mo"}, "after": {"eV_against_the_top_on_the_structures_mesh": -0.88, "parting_N1–B2_Å": 3.53, "bonded": "N to 3 Mo (×2); B to 4 Mo"}}, "at_the_top": {"bonds_to_the_slab_Å": {"N1–Mo(s)": [1.89, 1.93], "B2–Mo(s)": [2.3, 2.31, 2.33, 2.41], "N3–Mo(s)": [2.03, 2.13, 2.24]}, "own_bonds_Å": {"B2–N3": 1.4}, "bader_charge_e": -2.17, "bader_charges_e": {"N1": -1.06, "B2": 0.6, "N3": -1.71}, "work_function_eV": {"clean": 4.45, "with_it": 4.77}, "d_band_centre_of_the_bonded_atoms_when_clean_eV": -0.2, "largest_move_of_a_slab_atom_Å": 0.15, "wavenumbers_cm-1": "238i 275 352 394 405 448 535 627 1206", "structure_Å": "N1 0.00 0.00 1.32; B2 1.84 0.68 0.35; N3 1.75 2.07 0.30; Mo(s) -1.39 0.58 0.11; Mo(s) 0.69 -1.31 0.14; Mo(s) 0.63 1.39 -1.51; Mo(s) 2.72 -0.56 -1.39; Mo(s) 3.62 1.92 -0.69; Mo(s) 1.62 3.86 -0.65"}}, "run_times": ["a search for a fragment's poses with the learned potential PET-MAD (69 atoms): 198 s on 16 vCPUs (AMD EPYC).", "a search for a step's saddles with the learned potential PET-MAD (69 atoms): 322 s on 16 vCPUs (AMD EPYC).", "rev-vdW-DF2 search for a saddle and its ends in our DFT code, with the learned potential PET-MAD choosing the steps (69 atoms): 732 s on 16 vCPUs (AMD EPYC).", "rev-vdW-DF2 relaxation of a slab in our DFT code (66 atoms): 29 s on 16 vCPUs (AMD EPYC).", "rev-vdW-DF2 single point on a slab in our DFT code, with a search for lower electronic states, 3 runs (66 to 69 atoms): 15 to 560 s each on 16 vCPUs (AMD EPYC, Intel Xeon).", "r²SCAN+rVV10 single point on a slab in our DFT code, with a search for lower electronic states, 2 runs (66 to 69 atoms): 109 to 253 s each on 16 vCPUs (AMD EPYC).", "optB88-vdW single point on a slab in our DFT code, with a search for lower electronic states, 2 runs (66 to 69 atoms): 31 to 60 s each on 16 vCPUs (AMD EPYC).", "RPBE single point on a slab in our DFT code, with a search for lower electronic states, 2 runs (66 to 69 atoms): 29 to 83 s each on 16 vCPUs (AMD EPYC, Intel Xeon).", "searches for saddles and their ends with a learned potential, and not DFT (69 atoms): 14 s on one shared H100.", "rev-vdW-DF2 force constants of an adsorbate by finite differences in our DFT code (69 atoms): 710 s on 16 vCPUs (Intel Xeon)."]}